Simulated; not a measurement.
{"formula": "Pd2Sb", "space_group": "Cmc2_1", "property": "Seebeck coefficient against doping and temperature", "of": {"carriers": "electrons"}, "method": {"name": "Boltzmann equation at a constant relaxation time, on HSE06's bands with spin–orbit coupling, as our own script fitted them to its levels and r²SCAN's", "program": "Our DFT code and BoltzTraP2 26.3.1", "known_error": "In our tests on five undoped semimetals at 300 K, it had the wrong sign in two, and missed the measured coefficients by 8 to 79 μV/K, while it gave another, Fe₂VAl, a false gap of about 1 eV. In later tests with our DFT code on ScAs and WSi₂, whose bands overlap by over 1 eV, it had the right signs, and missed their small coefficients by up to 7 μV/K. Our only test on a doped crystal whose bands overlap by over 0.1 eV in r²SCAN was Cu₃SbSe₄, which is really a semiconductor, and there it missed measured coefficients by up to 370 μV/K. Our checks add no k-points between the lines that a note describes, so a value can occasionally be off by several times what they show, above all where many bands cross near an edge, as in a supercell."}, "notes": ["Each mass is that of one parabolic band with as many electrons and the same conductivity or Seebeck coefficient. Those are of the electrons alone, and count the undoped crystal's own among them.", "The values without an axis are for grains of all orientations side by side.", "While one sign of carrier conducts, the coefficient depends on how the relaxation time changes with energy, and not on its length. The second set of values has scattering in proportion to the density of states, which in doped crystals missed measurements by more, nearly always falling short, and sometimes had the wrong sign. Among undoped semimetals it had the measured sign in CoSi, NbP, NbAs, TaAs and ScAs, but on r²SCAN's bands not in Fe₂VAl.", "Doping only moves the Fermi level in the static crystal's bands, which is crude at 10²¹ per cm³. Phonon drag and polarons are left out, and whether the crystal can be so doped or so heated isn't calculated."], "caution": "Some of these results are doubtful; see the notes after them.", "values": {"net_doping_per_cm3": [1e+18, 1e+19, 1e+20, 1e+21], "seebeck_coefficient_microvolt_per_K": {"300 K": [-3, -3, -3, 1], "600 K": [-1, -1, -1, 1], "900 K": [4, 4, 4, 3]}, "seebeck_coefficient_with_scattering_by_density_of_states_microvolt_per_K": {"300 K": [-4, -4, -3, -5], "600 K": [-9, -9, -9, -9], "900 K": [-14, -14, -13, -11]}, "seebeck_coefficient_by_axis_microvolt_per_K": {"a": {"300 K": [-2, -2, -2, -1], "600 K": [0, 0, 0, -1], "900 K": [4, 4, 3, -1]}, "b": {"300 K": [2, 2, 3, 10], "600 K": [7, 7, 8, 15], "900 K": [15, 15, 15, 18]}, "c": {"300 K": [-10, -10, -10, -6], "600 K": [-12, -12, -12, -8], "900 K": [-7, -7, -7, -6]}}, "conductivity_over_relaxation_time_1e18_per_ohm_m_s": {"300 K": [220, 220, 220, 220], "600 K": [220, 220, 220, 220], "900 K": [220, 220, 220, 220]}, "conductivity_over_relaxation_time_by_axis_1e18_per_ohm_m_s": {"a": {"300 K": [260, 260, 270, 270], "600 K": [270, 270, 270, 270], "900 K": [270, 270, 270, 270]}, "b": {"300 K": [200, 200, 200, 190], "600 K": [200, 200, 200, 190], "900 K": [200, 200, 200, 180]}, "c": {"300 K": [190, 190, 190, 210], "600 K": [190, 190, 190, 200], "900 K": [190, 190, 190, 200]}}, "undoped_seebeck_coefficient_microvolt_per_K": {"300 K": -3, "600 K": -1, "900 K": 4}, "undoped_seebeck_coefficient_with_scattering_by_density_of_states_microvolt_per_K": {"300 K": -4, "600 K": -9, "900 K": -14}, "undoped_seebeck_coefficient_by_axis_microvolt_per_K": {"a": {"300 K": -2, "600 K": 0, "900 K": 4}, "b": {"300 K": 2, "600 K": 7, "900 K": 15}, "c": {"300 K": -10, "600 K": -12, "900 K": -7}}, "undoped_conductivity_over_relaxation_time_1e18_per_ohm_m_s": {"300 K": 220, "600 K": 220, "900 K": 220}, "undoped_conductivity_over_relaxation_time_by_axis_1e18_per_ohm_m_s": {"a": {"300 K": 260, "600 K": 270, "900 K": 270}, "b": {"300 K": 200, "600 K": 200, "900 K": 200}, "c": {"300 K": 190, "600 K": 190, "900 K": 190}}, "undoped_carriers_of_each_sign_per_cm3": {"300 K": 1e+21, "600 K": 1.1e+21, "900 K": 1.2e+21}, "fermi_level_above_the_conduction_band_bottom_eV": {"300 K": [0.44, 0.44, 0.45, 0.53], "600 K": [0.44, 0.44, 0.45, 0.53], "900 K": [0.44, 0.45, 0.45, 0.54]}, "conductivity_mass_in_electron_masses": {"300 K": [0.22, 0.22, 0.23, 0.3], "600 K": [0.25, 0.25, 0.25, 0.32], "900 K": [0.28, 0.28, 0.28, 0.34]}, "seebeck_mass_in_electron_masses": {"300 K": [0.77, 0.77, 0.74, 0.47], "600 K": [0.75, 0.75, 0.73, 0.54], "900 K": [0.73, 0.73, 0.72, 0.6]}, "highest_power_factor_over_relaxation_time_1e10_W_per_m_K2_s": {"300 K": 0.24, "600 K": null}, "doping_at_that_power_factor_per_cm3": {"300 K": 1e+17, "600 K": null}, "seebeck_coefficient_at_that_power_factor_microvolt_per_K": {"300 K": -3, "600 K": null}, "overlap_of_these_bands_eV": 1.05}, "structure": {"cell": {"a": 3.459, "b": 17.542, "c": 6.958}, "sites": [["Pd", "4a", 0, 0.0384, 0], ["Pd", "4a", 0, 0.1752, 0.3969], ["Pd", "4a", 0, 0.3298, 0.5506], ["Pd", "4a", 0, 0.4135, 0.1772], ["Sb", "4a", 0, 0.2048, 0.7768], ["Sb", "4a", 0, 0.4426, 0.806]], "relaxed_in": "r²SCAN", "starting_structure": "a calculated one from the Materials Project"}, "ground_state": {"method": "r²SCAN", "program": "our DFT code", "energy_above_hull_meV_per_atom": 0, "magnetic_order": "none"}, "notes_on_the_results": {"notes": ["The bands are r²SCAN's, corrected by a fit to HSE06's own levels at 54 k-points. Near the edges the fit misses a point that is left out of it by about 16 meV, on average.", "The bands have an overlap of 1.05 eV. A narrow gap or an overlap can change much with the method, and these results with it.", "Within 0.3 eV of their bottom, the conduction bands have minima at a point near k = (0.24, 1, 0.27) (4 valleys, in one spin–orbit branch), at a point near k = (0.23, 0.99, 0.27) (4 valleys, in one spin–orbit branch, 0.04 eV higher), at a point near k = (0.29, 0.01, 0) (2 valleys, in one spin–orbit branch, 0.12 eV higher), at a point near k = (0.19, 0.56, 0) (4 valleys, in one spin–orbit branch, 0.14 eV higher) and further off at other points. Here k is in the reciprocal axes of the conventional cell. Valleys with a barrier of under 15 meV between them count as one. Where the coupling parts the spins, a valley that is named for a point may lie beside it. Where two bands cross, the interpolation can make the crossing look like a valley.", "The sums count the calculated bands' states within 1.2 eV of the band edges, with BoltzTraP2's limit on the Fermi function's argument (fd._FD_XMAX) set to 60. For the second set, our script finds the mean squared velocity at each energy in bins of 0.005 meV, on up to eight randomly shifted k-meshes.", "BoltzTraP2 interpolated the bands from 2,300 k-points that symmetry leaves distinct, and misses further points in and around the overlap by about 4 meV. The crystal's lattice planes lie up to 8.8 Å apart, so each k-point near a band edge was put on a line of 16 across the zone, at right angles to those planes. As a check, the sums were repeated with lines of half as many, and with a Fourier series that is smoother from one line to the next, and on a coarser mesh of the interpolated bands, each time with other random shifts. That changes the given tables of Seebeck coefficients and conductivities by 1% or less, with a coefficient's size taken as at least 86 μV/K and at most 500. Any that it changes by over 5%, or doesn't give, is null, as is an axis's coefficient wherever its conductivity is. So is any mass or power factor that rests on one, or itself changes by over 10%, or whose best doping isn't settled.", "If the real crystal has a gap, even HSE06 may leave it too narrow or closed, since the structure was relaxed without one, which can move the bonds that set it.", "The undoped crystal's own electrons and holes change the coefficient by 10 μV/K or more up to 10²¹ per cm³ at 300 K, up to 10²¹ at 600 K and up to 10²¹ at 900 K, and the second set's often at heavier doping and lower temperature too. Those values, of which some even have their sign reversed, hang on the overlap, and on giving electrons and holes the same relaxation time.", "The undoped values hang on the overlap, and the coefficient above all on the assumption that electrons and holes have the same relaxation time. At 900 K the two sets disagree even in its sign, so the bands alone don't settle it.", "The highest power factor is sought among the dopings of 10¹⁷ to 10²¹ per cm³ that give the coefficient the carriers' own sign, and leave the Fermi level within 0.5 eV of the overlap. At 300 K it is still rising at one of those limits. At 900 K there is no such doping. At 300 K its coefficient is under 100 μV/K in size, so the carriers' own conduction of heat would leave a poor thermoelectric.", "The remaining notes are on the crystal's structure and ground state.", "An estimate puts this formula's other structure higher. It rests on a stored DFT result in ABINIT's r²SCAN, shifted by a fit to the scale of our DFT code's r²SCAN. Only the shift depends on a structure that a learned potential relaxed."]}, "run_times": {"this_property": ["Our DFT code, r²SCAN+SOC single point with band energies, 17 runs (12 atoms, 240 k-points): from 36 s (bands at 3 k-points) to 78 s (bands at 71 k-points) on 16 vCPUs (AMD EPYC), summing to 18 min.", "Gaussian-process model of a hybrid's correction to the bands, 4 runs: 2 to 3 s each on 4 vCPUs (Intel Xeon), summing to 10 s.", "Our DFT code, HSE06+SOC single point with band energies, 7 runs (12 atoms, 36 k-points, bands at 6 k-points, light settings): 1.9 to 2.6 min each on 32 vCPUs (AMD EPYC), summing to 16 min.", "Our DFT code, r²SCAN+SOC single point with band energies, 20 runs (12 atoms, 240 k-points): from 88 s to 3.5 min (both of those: bands at 74 k-points) on 16 vCPUs (Intel Xeon), summing to 41 min.", "BoltzTraP2, band interpolation and Boltzmann transport, 4 runs (12 atoms, 24 bands): from 2.0 min to 4.8 min (both of those: 2,300 irreducible k-points) on 4 vCPUs, summing to 12 min.", "BoltzTraP2, band interpolation and search for valleys (12 atoms, 24 bands, 817 irreducible k-points): 41 s on 4 vCPUs (Intel Xeon).", "Together these used 25 vCPU-hours."]}}